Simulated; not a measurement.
{"formula": "KCeZnTe3", "space_group": "Cmcm", "property": "orbital make-up of the electronic states", "method": {"name": "r²SCAN+rVV10, with Löwdin's projections of the states", "program": "our DFT code", "known_error": "In our tests on 61 crystals, our DFT code and VASP agreed within 0.05 eV on a centre and 1 point on a share nine times in ten, but another choice of orbitals often changes a share by 10 to 60% of itself, and typically moves a centre by 0.1 eV, or by 0.3 for an early metal's d and 0.7 for a metal's p."}, "notes": ["Our DFT code projects the states on free atoms' orbitals, made orthogonal by Löwdin's method, and our own script averages over energy, so counts and shares are approximate.", "A shell's centre is the mean energy of the middle 80% of its filled states, over all its element's atoms, and its marks are the means around their 10% and 90% points. Its count includes its share of the bonds, so a formally empty shell has one too.", "In our tests against measurement (in arXiv:1505.05245 and arXiv:2007.11150), r²SCAN put the d states of Zn and Cd 1.6 to 3.2 eV too high.", "Energies are from the valence-band top, and states are counted down to −12 eV, or −17 for K 3p, Ce 5d, Zn 3d, Te 5s and Te 5p. A shell may have gaps between its marks, so its centre is a mean and needn't be a level. Weight in a distant band can pull a mark far out, and the centre too.", "The shares of the highest filled and the lowest empty state are means over any states that are degenerate with them. Those within 0.3 eV can differ, since a flatter band nearby can outweigh that state.", "The rest of the states lies in shells that aren't named, such as most elements' outer s, or in no orbital, as between the atoms. Most metals' empty p shells aren't projected on, so their neighbours' counts and shares take in part of that weight.", "The d shell of Ce is wide enough to take in part of the neighbours' states, so its weight in the filled states can be too high.", "These states are calculated without spin–orbit coupling, which would split Ce 4f and Te 5p.", "The remaining notes are on the crystal's structure and ground state.", "r²SCAN leaves the 4f electron of trivalent Ce at the Fermi level, which can make an insulator a metal. A partly filled 4f shell has several states in r²SCAN, and a calculation can end in one that is up to 0.1 eV per atom above the lowest.", "r²SCAN+rVV10 can choose the wrong magnetic order, or give one to a crystal that really has none."], "caution": "The crystal's structure or ground state is in some doubt; see the notes after the results.", "structure": {"cell": {"a": 4.48, "b": 15.273, "c": 11.999}, "sites": [["K", "4c", 0, 0.251, 0.25], ["Ce", "4a", 0, 0, 0], ["Zn", "4c", 0, 0.5383, 0.25], ["Te", "4c", 0, 0.9307, 0.25], ["Te", "8f", 0, 0.363, 0.5698]], "relaxed_in": "r²SCAN+rVV10", "starting_structure": "a calculated one from the Open Quantum Materials Database"}, "values": {"filled_shells": {"K 3p": {"electrons_per_atom": 6.0, "centre_eV": -14.45, "lower_mark_eV": -14.5, "upper_mark_eV": -14.4}, "Ce 5d": {"electrons_per_atom": 1.9, "centre_eV": null, "lower_mark_eV": null, "upper_mark_eV": -1.7}, "Ce 4f": {"electrons_per_atom": 1.3, "centre_eV": -0.19, "lower_mark_eV": -1.5, "upper_mark_eV": 0.0}, "Zn 3d": {"electrons_per_atom": 10.0, "centre_eV": -7.46, "lower_mark_eV": -7.5, "upper_mark_eV": -7.4}, "Te 5s": {"electrons_per_atom": 1.8, "centre_eV": -10.94, "lower_mark_eV": -11.5, "upper_mark_eV": -9.1}, "Te 5p": {"electrons_per_atom": 4.8, "centre_eV": -2.33, "lower_mark_eV": -4.0, "upper_mark_eV": -1.3}}, "shares_within_0.3_eV_of_the_valence_band_top_percent": {"Ce 4f": 99}, "shares_within_0.3_eV_of_the_conduction_band_bottom_percent": {"Ce 4f": 91, "Te 5p": 3, "Ce 5d": 3, "the rest": 3}, "shares_of_the_highest_filled_state_percent": {"Ce 4f": 100}, "shares_of_the_lowest_empty_state_percent": {"Ce 4f": 90, "Ce 5d": 6, "Te 5p": 2, "the rest": 2}}, "ground_state": {"method": "r²SCAN+rVV10", "program": "our DFT code", "energy_above_hull_meV_per_atom": 20, "magnetic_order": "antiferromagnetic", "kind_of_order_is_decided_in_this_method": false}, "notes_on_the_results": {"notes": ["Part of Ce 5d lies far down, among the s bands, which pull its lower mark down to −9.8 eV, and can pull its centre too, which comes out at −3.24 eV, so neither is given as a value.", "The highest energy at which K 3p holds most of the states is −14.40 eV, and the next band begins 2.55 eV above that.", "The remaining notes are on the crystal's structure and ground state.", "The magnetic order is undecided, since the states that were compared may fill their orbitals differently.", "Beside the open 4f shell of trivalent Ce, the gap in r²SCAN+rVV10 usually opens at the 4f levels, and one of this size was typically a third of HSE06's in our tests."]}, "run_times": {"this_property": ["Our DFT code, r²SCAN+rVV10 single point with density of states (24 atoms, 36 k-points, 280-point k-mesh for the density of states, spin-polarised): 4.3 min on 16 vCPUs (AMD EPYC)."]}}